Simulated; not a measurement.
{"step": "Al(N(CH3)2)3Cl* → Al(N(CH3)2)2Cl* + N(CH3)2*", "face": "RuAl(100)", "about": "Part of a network of reactions for the thermal atomic layer deposition of RuAl on itself. The slab was cut from the crystal at rev-vdW-DF2's lattice (a = 2.993 Å), and is 8.8 Å thick, with its lowest 57% of atoms held and Al outermost. In rev-vdW-DF2 it had the lowest surface energy of 8 endings of 5 low-index faces that aren't polar, each in its smallest cell, at chemical potentials midway between those of the film's equilibria with its two neighbouring solids. In rev-vdW-DF2's tests of this slab with Cl, CO and an adatom, a finer k-mesh than the energies' moved an energy of adsorption by up to 0.02 eV (0.9%), a wider cell (where the site was the same) by 0.02 eV (0.9%), and more held layers by 0.02 eV (1.2%), where the percentages are of those energies' mean size.", "method": "Plane-wave PAW DFT in our DFT code. rev-vdW-DF2 made the structures and vibrations, from starts that learned potentials proposed, and r²SCAN+rVV10, optB88-vdW and RPBE are single points on those structures. optB88-vdW is close kin to rev-vdW-DF2, so their agreement shows little, and RPBE has no dispersion, so it binds large fragments too weakly. A star marks what is adsorbed. Each fragment is alone in its cell on a clean face, where a film that grows is crowded and rough. Energies are electronic, with no zero-point energy unless they say so. The slab is Al72Ru54, with its lowest 72 atoms held, in a cell of 1.61 nm² by 27.5 Å, with a dipole correction. Its k-mesh is 2×2 shifted for structures and 3×3 for energies, which are extrapolated from a Gaussian smearing of 0.2 eV. Each energy had a search for lower electronic states. rev-vdW-DF2's also tested for a magnet, and the other methods have spin only where it found one. Wavenumbers are with the slab held still, so by the reduced mass the stretch of a bond to one of its atoms is too low, by up to about half where that atom is much the lighter. Reactants and products are each at their lowest found, and apart, from runs that aren't among those timed here. Atoms count as bonded within 1.22 times the sum of their covalent radii plus 0.1 Å, and hollows of different stacking aren't told apart.", "search": "The learned potential PET-MAD began 18 scans and 40 guesses with the bonds half made, and refined the lowest, which it also tried at 24 other places. Another learned potential climbed from 32 copies of the lowest tops. DFT tried 3 of the lowest paths, and a lower one may exist. Moves between sites and conformers are taken to be faster than the step. One calculator jumped between all these structures, which is the likely cause of any warning on its trajectory's energy.", "known_errors": ["Against 15 barriers of small molecules on Ru, Rh, Ir and NiAl, derived from measurements (three are those of functionals that match molecular beams, one of them RPBE), the mean absolute error was 0.41 eV (46% of the mean size) in rev-vdW-DF2, 0.50 (55%) in r²SCAN+rVV10, 0.35 (39%) in optB88-vdW and 0.16 (18%) in RPBE. On average rev-vdW-DF2 put the 7 from the gas 0.56 eV (77%) too low, the 5 splittings on the surface 0.29 eV (31%) too low and the 3 recombinations 0.28 eV (22%) too high. In rev-vdW-DF2, 29 differences between them of over 0.2 eV (0.87 on average) were 58% off, and 86% had the right sign. So rev-vdW-DF2 missed our pass mark (0.2 eV and 25%, with differences under 50% off and 85% right in sign). RPBE met it. Trends between faces are barely tested. No measured case had a halogen, a precursor or a large ligand, or was on Mo or a silicide.", "In all 26 whole reactions that were checked against tabulated enthalpies (of metal halides, carbonyls and RuO₄), all four methods put the way from the gaseous precursor to the film too far uphill, by a mean 1.6 to 1.9 eV a molecule (47% to 57% of the mean size). Their spread doesn't show this error, and how it's shared among the steps is unknown.", "A random 162 steps were searched again on PET-MAD alone, about three times as hard and from another seed. In rev-vdW-DF2 its top was over 0.1 eV lower (about 14% of a typical barrier) in 24, and that much higher in 11. Only 10 of the lower ones were converged saddles that lead to the products, and those were at most 0.5 eV lower.", "As a test of the program alone, VASP made r²SCAN+rVV10 single points on the same structures for 1099 steps of smaller fragments without spin. Its barriers differed from our DFT code's by a mean 0.004 eV (0.6% of their mean size), and by at most 0.03."], "outcome": "The top is a saddle that was converged on DFT's forces, with a negative curvature along its mode. DFT relaxations from its two sides gave the structures before and after it. Those could stop at 0.05 eV/Å, so either may be a shelf and no true minimum.", "top_above_the_reactants_eV": {"rev-vdW-DF2": 0.62, "r²SCAN+rVV10": 0.7, "optB88-vdW": 0.62, "RPBE": 0.61, "range": "0.09 eV, 14% of their mean size (0.08 eV without RPBE)"}, "reaction_energy_eV": {"rev-vdW-DF2": -0.11, "r²SCAN+rVV10": -0.02, "optB88-vdW": -0.09, "RPBE": -0.41, "range": "0.39 eV, 248% of their mean size (0.09 eV without RPBE)", "signs": "too near zero to tell"}, "rates": {"about": "By transition-state theory, at kT/h over the highest in free energy of the top and the two sides, with no tunnelling, diffusion or count of equivalent paths. Where two fragments meet, a constant is per site, and is to be multiplied by both coverages. The adsorbate's atoms vibrate harmonically on a rigid slab, with imaginary modes and those under 50 cm⁻¹ raised to that, which understates the entropy of what is loosely bound.", "°C": [200, 300, 400], "forward": {"rev-vdW-DF2_zero_point_change_to_the_top_eV": -0.07, "rev-vdW-DF2_prefactor_over_the_top_at_300_°C_per_s": "3.9e+12", "log10_rate_constant_per_s": {"rev-vdW-DF2": [6.7, 7.8, 8.5], "r²SCAN+rVV10": [5.9, 7.1, 7.9], "optB88-vdW": [6.7, 7.8, 8.5], "RPBE": [6.8, 7.9, 8.6], "range": [0.9, 0.8, 0.7], "range_without_RPBE": [0.8, 0.7, 0.6]}}, "backward": {"rev-vdW-DF2_zero_point_change_to_the_top_eV": -0.02, "rev-vdW-DF2_prefactor_over_the_top_at_300_°C_per_s": "1.5e+12", "log10_rate_constant_per_s": {"rev-vdW-DF2": [4.6, 6.0, 6.9], "r²SCAN+rVV10": [4.8, 6.1, 7.0], "optB88-vdW": [4.9, 6.2, 7.0], "RPBE": [1.6, 3.4, 4.7], "range": [3.3, 2.8, 2.3], "range_without_RPBE": [0.3, 0.2, 0.1]}}}, "in_rev-vdW-DF2": {"apart": {"Al(N(CH3)2)3Cl*": "Al to 1 Al; N to 1 Al (×3)", "Al(N(CH3)2)2Cl*": "Al to 4 Al and 1 Ru; N to 1 Al (×2)", "N(CH3)2*": "N to 2 Al"}, "along_the_path": {"before": {"eV_against_the_top_on_the_structures_mesh": -0.6, "parting_Al1–N6_Å": 1.99, "bonded": "Al to 1 Al; N to 1 Al (×3)"}, "top": {"eV_against_the_top_on_the_structures_mesh": 0.0, "parting_Al1–N6_Å": 2.93, "bonded": "Al to 3 Al and 1 Ru; N to 1 Al (×3)"}, "after": {"eV_against_the_top_on_the_structures_mesh": -0.59, "parting_Al1–N6_Å": 4.11, "bonded": "Al to 3 Al and 1 Ru; N to 2 Al; N to 1 Al (×2)"}}, "at_the_top": {"bonds_to_the_slab_Å": {"Al1–Al(s)": [2.73, 2.8, 3.1], "Al1–Ru(s)": [2.84], "N6–Al(s)": [1.9], "N15–Al(s)": [2.0], "N24–Al(s)": [1.99]}, "own_bonds_Å": {"C2–N6": 1.45, "N6–C7": 1.45, "Al1–N15": 1.99, "C11–N15": 1.47, "N15–C16": 1.48, "Al1–N24": 2.03, "C20–N24": 1.48, "N24–C25": 1.48, "Al1–Cl29": 2.21}, "bader_charge_e": -1.54, "bader_charges_e": {"Al1": 1.98, "C2": 0.34, "N6": -1.35, "C7": 0.34, "C11": 0.3, "N15": -1.5, "C16": 0.29, "C20": 0.3, "N24": -1.48, "C25": 0.31, "Cl29": -0.81}, "work_function_eV": {"clean": 3.39, "with_it": 3.64}, "d_band_centre_of_the_bonded_atoms_when_clean_eV": -1.23, "largest_move_of_a_slab_atom_Å": 0.53, "wavenumbers_cm-1": "34i 70 77 84 106 123 143 152 174 182 194 207 208 217 225 236 247 259 264 269 291 309 317 328 358 375 380 415 467 491 503 509 523 891 909 925 1014 1021 1032 1057 1064 1071 1083 1099 1102 1120 1129 1134 1192 1201 1205 1368 1373 1375 1385 1396 1398 1404 1405 1407 1414 1420 1423 1425 1430 1436 1442 1451 1465 2662 2765 2828 2849 2867 2884 2888 2906 2919 2938 2940 2947 2952 2966 2985 2988 3007 3103", "structure_Å": "Al1 0.00 0.00 2.09; C2 2.83 1.94 2.74; H3 1.97 2.52 2.38; H4 2.77 1.90 3.84; H5 3.76 2.53 2.49; N6 2.87 0.61 2.16; C7 3.92 -0.12 2.82; H8 3.71 -0.27 3.90; H9 4.91 0.40 2.74; H10 4.08 -1.12 2.38; C11 -0.87 -2.77 2.87; H12 -1.00 -2.47 3.92; H13 -1.82 -2.65 2.34; H14 -0.60 -3.84 2.84; N15 0.19 -1.97 2.22; C16 1.46 -2.38 2.86; H17 2.30 -1.86 2.39; H18 1.45 -2.16 3.94; H19 1.61 -3.48 2.73; C20 -2.06 1.88 2.76; H21 -1.93 1.86 3.85; H22 -1.28 2.54 2.34; H23 -3.04 2.32 2.51; N24 -1.96 0.51 2.20; C25 -2.95 -0.29 2.94; H26 -3.10 -1.27 2.47; H27 -2.63 -0.44 3.99; H28 -3.93 0.23 2.94; Cl29 0.40 0.52 4.21; Ru(s) 0.24 0.31 -0.71; Al(s) -2.04 0.39 0.22; Al(s) 2.50 0.39 0.31; Al(s) 0.24 -1.97 0.22"}}, "notes": ["Whatever has over nine atoms other than H is in a wider cell than the rest. Each energy is taken against its own cell's clean slab."], "run_times": ["a search for a fragment's poses with the learned potential PET-MAD (155 atoms): 2,563 s on 16 vCPUs (Intel Xeon).", "a search for a step's saddles with the learned potential PET-MAD (155 atoms): 2,696 s on 16 vCPUs (Intel Xeon).", "rev-vdW-DF2 search for a saddle and its ends in our DFT code, with the learned potential PET-MAD choosing the steps, 2 runs (155 atoms): 958 to 1,569 s each on 16 vCPUs (AMD EPYC, Intel Xeon).", "rev-vdW-DF2 relaxation of a slab in our DFT code (126 atoms): 84 s on 16 vCPUs (AMD EPYC).", "rev-vdW-DF2 single point on a slab in our DFT code, with a search for lower electronic states, 3 runs (126 to 155 atoms): 52 to 442 s each on 16 vCPUs (AMD EPYC).", "r²SCAN+rVV10 single point on a slab in our DFT code, with a search for lower electronic states, 2 runs (126 to 155 atoms): 325 to 511 s each on 16 vCPUs (AMD EPYC, Intel Xeon).", "optB88-vdW single point on a slab in our DFT code, with a search for lower electronic states, 2 runs (126 to 155 atoms): 91 to 97 s each on 16 vCPUs (AMD EPYC).", "RPBE single point on a slab in our DFT code, with a search for lower electronic states, 2 runs (126 to 155 atoms): 63 to 66 s each on 16 vCPUs (AMD EPYC).", "searches for saddles and their ends with a learned potential, and not DFT (155 atoms): 27 s on one shared H100.", "rev-vdW-DF2 force constants of an adsorbate by finite differences in our DFT code, 5 runs (155 atoms): 896 to 3,038 s each on 16 vCPUs (AMD EPYC, Intel Xeon)."]}